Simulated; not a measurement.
{"formula": "HoBi2O4Cl", "space_group": "P4/mmm", "property": "surface energy and band edges", "of": {"face": "(1 1 4)", "termination": "BiO2, with HoCl at 0.19 Å beneath it as cut"}, "method": {"name": "r²SCAN on a slab", "program": "our DFT code"}, "notes": ["The cut breaks 10.4 Bi–Cl (3.38 Å), 5.2 Bi–O (2.22 Å) and 5.2 Ho–O (2.36 Å) bonds per nm², for the two new faces together.", "The slab is bare and stoichiometric. A learned potential (PET-OMat) chose its cut and starting positions, from which r²SCAN relaxed it, with its middle held.", "The values leave out spin–orbit coupling.", "The remaining notes are on the crystal's structure and ground state.", "Ho is calculated as trivalent, with its 4f electrons held in the core, so their moment and levels are left out. Its PAW file is pslibrary's, regenerated with an added f projector that was set by agreement with VASP.", "The gap in r²SCAN is typically 20 to 30% too narrow, by our tests.", "With spin–orbit coupling a gap in r²SCAN is usually too narrow, so it needn't be nearer the real one than the gap without.", "The ground state's values with spin–orbit coupling are our DFT code's without it, plus the changes that VASP finds in r²SCAN, since our DFT code can't add it with our PAW files that hold 4f electrons in the core."], "caution": "Some of these results are doubtful; see the notes after them.", "values": {"surface_energy_J_per_m2": null, "ionisation_energy_eV": null, "electron_affinity_eV": null}, "structure": {"cell": {"a": 3.848, "c": 8.965}, "sites": [["Ho", "1a", 0, 0, 0], ["Bi", "2h", 0.5, 0.5, 0.2766], ["O", "4i", 0, 0.5, 0.1523], ["Cl", "1b", 0, 0, 0.5]], "relaxed_in": "r²SCAN", "starting_structure": "a measured one from the Crystallography Open Database", "slab": {"atoms": 72, "thickness_A": 15.6, "surface_cell": {"a": 5.44, "b": 14.1, "gamma": 90.0}}}, "ground_state": {"method": "r²SCAN", "program": "our DFT code", "energy_above_hull_meV_per_atom": 0, "magnetic_order_without_4f_moments": "none"}, "notes_on_the_results": {"notes": ["More than 3.5 Å below the face, neighbouring atoms move 0.5 Å against each other as the slab relaxes, so it may no longer be a piece of this crystal. So its figures are unreliable, and none is given as a value.", "The remaining notes are on the crystal's structure and ground state.", "The ground state's band edges weren't searched for again with spin–orbit coupling, so its gap with that may be too wide."], "on_the_method": {"known_error": "None applies, since it gives no value."}}, "run_times": {"this_property": ["The learned potential PET-OMat, first guess at the structure, which DFT may not use (8 atoms): 14 s on 4 vCPUs (Intel Xeon).", "The learned potential PET-OMat, screening and relaxations of candidate slabs, 3 runs (at most 128 atoms): from 42 s (1 face) to 4.9 min (13 faces) on 16 vCPUs (AMD EPYC), summing to 7.0 min.", "Our DFT code, r²SCAN relaxation in a fixed cell, 6 runs (cell with vacuum): from 17 s (32 atoms, 9 k-points, 4 steps) to 84 s (72 atoms, 6 k-points, 8 steps) on 16 vCPUs (Intel Xeon), summing to 4.4 min.", "Our DFT code, r²SCAN single point, 8 runs: from 8 s (16 atoms, 48 k-points) to 53 s (48 atoms, 16 k-points, cell with vacuum) on 4 vCPUs (Intel Xeon), summing to 3.9 min.", "Our DFT code, r²SCAN single point, 3 runs (cell with vacuum): from 39 s (48 atoms, 8 k-points) to 65 s (72 atoms, 8 k-points) on 16 vCPUs (Intel Xeon), summing to 2.4 min.", "Our DFT code, r²SCAN single point with band energies, 3 runs (cell with vacuum): from 25 s (48 atoms, 16 k-points, bands at 17 k-points) to 2.0 min (72 atoms, 8 k-points, bands at 18 k-points) on 16 vCPUs (Intel Xeon), summing to 3.2 min.", "Our DFT code, r²SCAN single point with band energies, 2 runs (8 atoms, bands at 1 k-point): 5 s (72 k-points) and 5 s (64 k-points) on 4 vCPUs (Intel Xeon).", "Our DFT code, HSE06 single point with band energies (8 atoms, 72 k-points, bands at 2 k-points): 52 s on 16 vCPUs (Intel Xeon).", "Our DFT code, HSE06 single point, 2 runs (32 atoms, cell with vacuum): 3.3 min (9 k-points) and 33 min (8 k-points) on 16 vCPUs (Intel Xeon).", "Together these used 15 vCPU-hours.", "These runs were for 3 cuts of its faces together."]}}